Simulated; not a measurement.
{"formula": "Rb3Ce2PuSe6", "space_group": "C2/m", "property": "magnetic ground state among collinear orders", "method": {"name": "r²SCAN+rVV10", "program": "dft", "known_error": "On compounds of Ce, Yb and the actinides in our tests, it told rightly whether a magnet has a net moment or is an antiferromagnet in 29 of 41, and gave moments to 30 of 43 that have no magnetic order."}, "notes": ["The moments are spins alone, and a site's is that within a sphere whose radius is about 0.4 of its atom's shortest bond.", "A label such as Se1 counts that element's sites, in the structure's order.", "r²SCAN leaves the 4f electron of trivalent Ce at the Fermi level, which can make an insulator a metal. A partly filled 4f shell has several states in r²SCAN, and a calculation can end in one that is up to 0.1 eV per atom above the lowest.", "A partly filled 5f shell has several states in r²SCAN, and a calculation can end in one that is up to 0.1 eV per atom above the lowest, with another gap and another ranking of the magnetic orders.", "The moments on plutonium are the spins alone, without the orbital moment, which opposes the spin and is usually as large or larger. The real moments on plutonium, and their order, may be quite different, or they may vanish. With five 5f electrons plutonium's real moment is about 1 μB at most, and with six it is zero, so a larger spin here doesn't mean a larger real moment.", "r²SCAN puts the filled 5f levels of plutonium too high and the empty ones too low, so the real gap may be much wider than r²SCAN's.", "The moment on Ce is the spin alone, without the orbital moment, which opposes the spin and is usually larger."], "caution": "Some of these results are doubtful; see the notes after them.", "structure": {"cell": {"a": 7.583, "b": 13.083, "c": 8.261, "beta": 107.78}, "sites": [["Rb", "2a", 0, 0, 0], ["Rb", "4g", 0, 0.3323, 0], ["Ce", "4h", 0, 0.1664, 0.5], ["Pu", "2d", 0, 0.5, 0.5], ["Se", "4i", 0.2378, 0, 0.7023], ["Se", "8j", 0.2321, 0.3356, 0.7015]], "relaxed_in": "r²SCAN+rVV10", "starting_structure": "a calculated one from the Alexandria database"}, "values": {"magnetic_order": "ferromagnetic", "kind_of_order_is_decided_in_this_method": false, "net_moment_μB_per_formula_unit": 7.0, "magnetisation_T": 0.21, "site_moments_μB": {"Ce": 1.02, "Pu": 4.83, "Se1": -0.04, "Se2": -0.04}}, "ground_state": {"method": "r²SCAN+rVV10", "program": "dft", "energy_above_hull_meV_per_atom": 0}, "notes_on_the_results": {"notes": ["By their coarse meshes of k-points, the list's energies can be several meV off.", "The magnetic order is undecided, since the lowest states are too close to rank with confidence. One of them has opposed spins and no net moment, and the values are for another.", "This is the lowest state found from 12 collinear starts. The list's distances and energies, per Ce or Pu atom, are from rougher runs with fewer k-points, on the structure relaxed from parallel spins. With the two compared states relaxed and with the full k-points, the best other state lies 0.1 meV per Ce or Pu atom higher. In the rougher runs, an opposed order at +1.8 meV per Ce or Pu atom has a gap in r²SCAN+rVV10 that is 0.06 eV wider than parallel spins'. The list leaves out further states, from +1.8 up.", "Its bands and formation energy have no values with spin–orbit coupling, since the further runs for that didn't find the crystal's gap again, even without the coupling.", "The sizes of their spin moments in μB with the coupling, and in brackets without it, are: Ce 1.01 (0.99), Pu 4.66 (4.86), net 6.84 (7.00) per formula unit."]}}